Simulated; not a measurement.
{"material": "amorphous SiO₂/largely crystalline HfO₂ with an oxide layer of 75% Po and 25% La", "family": "dipole layers between amorphous silica and largely crystalline hafnia", "design": {"dopant": "La", "codopant": "Po", "share": 75}, "added_cations_1e14_per_cm2": {"La": 1.81, "Po": 5.44}, "method": "Learned potentials made this structure. NEP89 quenched the two films, and PET-MAD relaxed them, and then, with every mass set to 25 u, melted the middle of the stack at 5000 K, held it at 3200 K for 4.5 ps, cooled it to 1400 K in 9 ps and then to 100 K, and relaxed it. r²SCAN in our DFT code at 500 eV (PAW, Γ point, dipole correction) then relaxed it for up to 12 steps, towards 0.12 eV/Å. Atoms tagged 0 stayed where the potentials put them, and those tagged 2 moved as one body. The undoped stacks' and crystalline oxides' values were calculated beforehand in our DFT code, with the same PAW files. A threshold shift is the vacuum step of a blank, which is the same stack with a layer of HfO₂, less this stack's.", "check_against_measurements": {"summary": "This method missed its check against measured shifts twice. At first, against the stack with no layer, only three of La, Al, Y, Mg and Sc had the right sign, where four were asked. The blank was brought in after that, and Ti, Ta, Sr and three lanthanides were tried, the last with Y standing in for them in the melt. Differences between layers were then 0.32 V off (root mean square), where 0.25 was allowed and predicting no change gives 0.44. Against the blank, ten of the 11 shifts were too negative, and two of the three measured as positive weren't reproduced. The most negative shift was about twice the largest reported for it, and for the four new elements with negative measured shifts, differences were no better than predicting none. So the check supports a large change's direction, and not its size. Most measured doses are unknown, and two values are inferred from abstracts. The other elements, and the gap, thickness and energy, are unchecked.", "properties": {"threshold shift": {"bar": "missed, with differences between layers 0.32 V off, where 0.25 was allowed and predicting no change gives 0.44, and two of three measured positive shifts not reproduced", "least_change_taken_as_resolved": "0.75 V"}}}, "limits": "There is no silicon channel, gate metal or fixed charge, and the layer was put at the interface by hand. The potentials have no explicit long-range electrostatics. PET-MAD's energies favour large dipoles more than r²SCAN's do, so it probably exaggerates differences between layers. The slab's free faces can set its gap. The melt's height is fixed by an assumed volume for each oxide, which the added thickness mostly repeats.", "zero_of_the_shifts": "The blank only adds HfO₂ to HfO₂, which should shift nothing, yet its vacuum step lies 0.26 ± 0.05 V from that of the stack with no layer, for an unknown cause. So the zero of these shifts is unsure by about that much, and those from the blank were mostly more negative than the measured ones.", "cells": 127, "threshold_shift_V": {"mean": -0.697, "standard_error": 0.066}, "added_thickness_angstrom": {"mean": 3.116, "standard_error": 0.023}, "slab_gap_r2SCAN_plus_HSE06_opening_eV": {"mean": 3.853, "standard_error": 0.052}, "energy_per_cation_from_crystalline_oxide_eV": {"mean": -0.178, "standard_error": 0.031}, "single_cells_shifts_V": [-1.21, -1.27, -0.63, -0.65, -1.22, -0.21, -0.41, -0.61, -0.26, -0.63, -0.57, -0.23, -0.34, -0.25, -1.22, -1.52, -1.68, -2.23, -0.22, -1.24, -1.7, -1.69, 0.16, -0.48, 0.04, -1.16, -1.1, -0.81, -1.92, -0.94, -0.41, -1.06, -0.92, 1.06, -1.55, -1.46, -1.34, -1.07, -1.33, 0.4, -1.46, -0.29, -0.56, -1.06, 0.14, -0.69, 1.3, 0.17, -0.42, -0.02, -0.22, -1.19, -1.33, -0.33, -0.35, -0.97, -1.4, -1.44, -1.67, -0.29, -0.95, 0.19, -1.53, 0.08, -2.07, -1.17, -0.13, -0.44, -0.69, -0.75, 0.28, 1.01, -0.53, -0.82, -2.06, -1.12, -1.04, -1.52, -1.01, -0.27, 0.7, -0.82, -1.64, -0.33, -1.13, -1.13, -0.18, -0.83, -1.27, 0.57, -0.57, 0.19, 0.07, -0.19, -0.46, -2.26, -0.17, -0.4, -1.12, -2.25, -0.69, -1.64, 0.26, -0.15, 0.06, -0.8, -0.62, -0.59, -1.66, -1.08, -1.15, -1.12, 0.19, -0.29, -0.97, -0.78, -0.82, 0.37, 1.4, -1.17, -0.66, 0.69, -1.14, -0.67, 0.39, -0.45, -1.8], "report": "Means over 127 cells, each ± its standard error. Of its oxygens, 33% also bind Si and 55% Hf. Its depths have a standard deviation of 2.1 Å.\nPo: effective coordination number 3.8, with Po–O bonds of 2.09 Å. Of its oxygens, 38% also bind Si and 47% Hf. Its depths have a standard deviation of 2.2 Å.\nAgainst the stack with no layer, Si–O–Si bridges change by −2.3 ± 0.2 a cell, and oxygens on just one Si by +4.9 ± 0.4. Against the blank, whose HfO₂ itself opens about two bridges, they change by −0.3 ± 0.2 and +0.8 ± 0.4.\nCells with an O–O bond: 1.\nThickness added to the stack with no layer: +3.12 ± 0.02 Å. The melt was held 3.06 Å taller, by an assumed 42.2 Å³ for each added cation with its oxygen, so this thickness mostly repeats an input.\nGap of the whole slab: 3.85 ± 0.05 eV, against 5.09 in the blank. It is r²SCAN's mean of 2.86 eV, plus the 0.99 eV that HSE06 adds in 4 of the cells.\nIn r²SCAN the highest filled state lies 93% on O, with 39% in the two unmelted outer layers. In r²SCAN the lowest empty state lies 47% on O, 47% on Po, with 2% in the two unmelted outer layers. A state's shares are as our DFT code divides it among the atoms, and another division would give other shares.\nEnergy to take in a cation from La₂O₃ (space group 164, relaxed in r²SCAN in VASP) and PoO₂ (space group 225, relaxed in r²SCAN in VASP): −0.18 ± 0.03 eV. It includes what the fast quench leaves in the glass.\nr²SCAN's root mean square force on the melted atoms was 0.41 eV/Å before it relaxed them. The largest force left in a cell has a median of 0.18 eV/Å, and is at most 1.44.", "run_times": ["melt and quench of 2 cells with the learned potential PET-MAD, 64 runs (167 atoms): 2,121 to 5,614 s each on 4 vCPUs (AMD EPYC, Intel Xeon).", "r²SCAN relaxation in our DFT code, 128 runs (167 atoms): 525 to 2,650 s each on 16 vCPUs (AMD EPYC, Intel Xeon).", "HSE06 single point in our DFT code, 4 runs (167 atoms): 605 to 1,013 s each on 16 vCPUs (AMD EPYC)."]}